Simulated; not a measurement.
{"formula": "TlPb2InBr6", "space_group": "R3", "property": "band gap", "method": {"name": "HSE06, without phonons or spin–orbit coupling, but for the values that name the coupling", "program": "dft", "known_error": "In our tests on 56 compounds of Tl, Pb or Bi, HSE06 without spin–orbit coupling missed the measured gap by 0.5 eV on average, and was usually too wide."}, "notes": ["HSE06's band edges were sought on its k-mesh, at points where the ground state's bands lie at or near their edges, and where its own levels pointed to a narrower gap. So a place that symmetry doesn't fix is usually taken from those bands, and is only rough.", "The change that spin–orbit coupling makes to the gap is from HSE06 made self-consistent with it.", "If this is a halide perovskite, its gap with the coupling is far too narrow: in our tests by 0.5 eV with germanium, and in static cubic cells by 1.1 to 2.1 with tin and 1.5 with lead.", "Coordinates of k are in the reciprocal axes of the conventional cell."], "caution": "The crystal's structure or ground state is in some doubt; see the notes after the results.", "values": {"band_gap_eV": 3.32, "gap_type": "indirect", "valence_top_at": "zone-boundary point k = (0, 0, 1.5)", "conduction_bottom_at": "near k = (0.15, 0.15, 0.06)", "least_direct_gap_eV": 3.49, "least_direct_gap_at": "near k = (0.28, 0.01, 1.18)", "band_gap_with_spin_orbit_eV": 2.27, "least_direct_gap_with_spin_orbit_eV": 2.47}, "structure": {"cell": {"a": 8.247, "c": 18.648}, "sites": [["Tl", "3a", 0, 0, 0], ["Pb", "3a", 0, 0, 0.23], ["Pb", "3a", 0, 0, 0.7293], ["In", "3a", 0, 0, 0.5012], ["Br", "9b", 0.0777, 0.7115, 0.7977], ["Br", "9b", 0.0768, 0.3732, 0.2939]], "relaxed_in": "r²SCAN+rVV10", "starting_structure": "a calculated one from the Alexandria database"}, "ground_state": {"method": "r²SCAN+rVV10", "program": "dft", "energy_above_hull_meV_per_atom": 68, "band_gap_eV": 2.89, "band_gap_with_spin_orbit_eV": 1.88, "magnetic_order": "none"}, "notes_on_the_results": {"notes": ["The remaining notes are on the crystal's structure and ground state.", "The crystal's relaxation moved far from the starting structure."]}, "run_times": {"this_property": ["HSE06 single point with band energies, 2 runs (10 atoms): 36 s (3×3×3 k-mesh, bands at 6 k-points) and 42 s (16 k-points, bands at 4 k-points) on 16 vCPUs.", "HSE06+SOC single point with band energies (10 atoms, 16 k-points, bands at 4 k-points): 6.2 min on 16 vCPUs (Intel Xeon).", "Together these used 2.0 vCPU-hours."]}}